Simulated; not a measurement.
{"formula": "Sr3Zn2Al9", "space_group": "Immm", "property": "electric field gradients and quadrupole couplings", "method": {"name": "r²SCAN", "program": "dft", "known_error": "In our tests on 74 crystals, 83 quadrupole couplings of various elements lay typically 10% from the measured ones, and within 25% four times in five, though small ones can be far off."}, "notes": ["The gradients are for atoms at rest. Vzz is the tensor's principal value of largest size. A coupling is the size of eQVzz/h, for the isotope's tabulated quadrupole moment Q (Stone, IAEA, INDC(NDS)-0833, 2021). A site's number counts its element's sites in the structure's order."], "caution": "Some of these results are doubtful; see the notes after them.", "structure": {"cell": {"a": 4.503, "b": 10.248, "c": 12.981}, "sites": [["Sr", "2a", 0, 0, 0], ["Sr", "4i", 0, 0, 0.3097], ["Zn", "4h", 0, 0.2087, 0.5], ["Al", "2d", 0.5, 0, 0.5], ["Al", "8l", 0, 0.2782, 0.1363], ["Al", "8l", 0, 0.3647, 0.3402]], "relaxed_in": "r²SCAN", "starting_structure": "a calculated one from the Alexandria database"}, "values": {"sites": {"Sr1": {"Vzz_1e21_V_per_m2": -1.79, "asymmetry": 0.48, "isotope": "87Sr", "quadrupole_coupling_size_MHz": 13.2, "highest_NQR_line_MHz": 2.16}, "Sr2": {"Vzz_1e21_V_per_m2": 1.46, "asymmetry": 0.32, "isotope": "87Sr", "quadrupole_coupling_size_MHz": 10.8, "highest_NQR_line_MHz": 1.78}, "Zn": {"Vzz_1e21_V_per_m2": 1.43, "asymmetry": 0.79, "isotope": "67Zn", "quadrupole_coupling_size_MHz": 4.23, "highest_NQR_line_MHz": 1.16}, "Al1": {"Vzz_1e21_V_per_m2": -1.66, "asymmetry": 0.29, "Vzz_axis": "along c", "isotope": "27Al", "quadrupole_coupling_size_MHz": 5.88, "highest_NQR_line_MHz": 1.74}, "Al2": {"Vzz_1e21_V_per_m2": 1.78, "asymmetry": 0.97, "Vzz_axis": "at 77° to its shortest bond (to Al)", "isotope": "27Al", "quadrupole_coupling_size_MHz": 6.32, "highest_NQR_line_MHz": 1.68}, "Al3": {"Vzz_1e21_V_per_m2": 0.53, "asymmetry": 0.81, "Vzz_axis": "at 88° to its shortest bond (to Zn)", "isotope": "27Al", "quadrupole_coupling_size_MHz": 1.86, "highest_NQR_line_MHz": 0.509}}}, "ground_state": {"method": "r²SCAN", "program": "dft", "energy_above_hull_meV_per_atom": 101, "magnetic_order": "none"}, "notes_on_the_results": {"notes": ["By Löwdin's projections, Al1's p orbital along the axis of Vzz holds 0.75 electrons, and the two across it 0.78 each on average; Al2's p orbital along the axis of Vzz holds 0.68 electrons, and the two across it 0.79 each on average; Al3's p orbital along the axis of Vzz holds 0.73 electrons, and the two across it 0.79 each on average. These counts move charge from anions to cations, so they compare only between sites with like neighbours, and to about 0.03 electron. In our tests an imbalance of under 0.2 electron followed the gradient poorly.", "At Sr1, Sr2 and Zn, a coarser mesh of k-points may change the gradient by up to a quarter, or by 0.04 × 10²¹ V/m² where it is small.", "Where the asymmetry is near 1, Vzz's sign and axis say little."]}, "run_times": {"this_property": ["r²SCAN single point with electric field gradients, 2 runs (14 atoms): 7 s (288 k-points) and 12 s (675 k-points) on 16 vCPUs (AMD EPYC).", "r²SCAN single point (14 atoms, 288 k-points): 10 s on 16 vCPUs (AMD EPYC).", "Together these used 7.7 vCPU-minutes."]}}